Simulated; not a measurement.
{"material": "amorphous Si₇₂Ca₁₇Mg₁₁ oxynitride with 59% N", "nominal_atomic_percent": {"Ca": 7.3, "Mg": 4.72, "N": 33.66, "O": 23.39, "Si": 30.93}, "how_its_cells_were_made": "The learned potential PET-MAD-S 1.6 cooled 6 melts of about 101 atoms (starting temperature 3800 to 4200 K) at 83 to 91 K/ps, with its pressure corrected to DFT's, to 45% of their starting temperature, and then to 300 K in a few ps. VASP, in r²SCAN+rVV10 without spin, then relaxed each glass's atoms and volume at 0 K. Springs kept the hot anions from pairing. So fast a quench leaves more disorder than a real glass has, and the composition may really crystallise or unmix.", "cells": 6, "density": {"method": "The volume that VASP's r²SCAN+rVV10 gave after the learned potential's quench.", "known_error": "It was 4% from the measured density (root mean square) in 45 oxide glasses and dense films.", "g_per_cm3": 2.89}, "thermal_conductivity": {"method": "Calculated by the harmonic theory of Allen and Feldman, in r²SCAN+rVV10 without spin, by our plane-wave PAW DFT code. That relaxed each cell's atoms again at its volume, to 0.003 eV/Å, and found its force constants by perturbation theory, at 500 eV and Γ. They were interpolated to 4×4×4 wavevectors, with the long-ranged forces of the Born charges. A mode's diffusivity sums its couplings to the others by the heat flux, and we gave that sum's delta function a Gaussian's standard deviation of 1.5 meV, which is four spacings of the lower half of the modes. The modes have Bose–Einstein statistics, and the structure is frozen at every temperature. Anharmonicity, the long free paths of sound waves, any electrons' heat and a film's interfaces are left out.", "known_error": "It usually reads low, and it failed its check on films. For about 55 bulk oxide glasses at room temperature, it gave a median 0.8 of the measured value, and 0.65 to 1.1 for eight in ten. About a quarter of those were measured as diffusivities, which we multiplied by our own heat capacities. For 19 oxide and nitride films the median was 0.8 too, but that range was 0.5 to 1.6, and it predicted the changes between one laboratory's films no better than assuming none. In–Zn and In–Ga–Zn oxides read 0.45 to 0.75, and no oxide of Hf or Zr could be checked. Other temperatures are nearly unchecked, and the cold values can be much lower still, as Si₃N₄'s was at 100 K.", "numerical_tests": "In tests on three to fourteen oxide cells each, other k-points, a higher cutoff or HSE06 moved the value at 300 K by under 2%. Twice the atoms moved Al₂O₃'s by 2%, and SiO₂'s by −1 ± 8%. VASP's force constants, with our own sum, agreed within 3% in two cells.", "cautions": ["Some of these results are doubtful; see the notes after them."], "at_300_k_w_per_m_k": 1.08, "its_standard_error_over_the_cells": 0.01, "by_cell_at_300_k_w_per_m_k": {"1": 1.08, "2": 1.07, "3": 1.04, "4": 1.13, "5": 1.09, "6": 1.04}, "thermal_diffusivity_at_300_k_mm2_per_s": 0.519, "by_temperature_w_per_m_k": {"100 K": 0.463, "150 K": 0.696, "200 K": 0.864, "250 K": 0.986, "300 K": 1.08, "400 K": 1.2, "500 K": 1.27, "600 K": 1.32}, "notes_on_the_results": {"cautions": ["In cell 6, some interpolated modes away from Γ are imaginary, and are left out.", "In cell 6, halving or doubling the Gaussian changes the value at 100 K by 11%."]}}, "minimum_thermal_conductivity": {"method": "Cahill and Pohl's formula, for comparison, with the speeds of sound from Voigt's averages of VASP's r²SCAN+rVV10 elastic constants. For those a learned potential proposed how the ions follow a strain.", "known_error": "For about 75 oxides and nitrides, the value at 300 K was a median 1.0 times the measured one, and 0.7 to 1.6 for eight in ten. Such cells' Young's moduli average about a fifth under the measured ones, so the speeds are probably a tenth low.", "longitudinal_and_transverse_speeds_km_per_s": [7.79, 4.4], "at_300_k_w_per_m_k": 1.3, "at_high_temperature_w_per_m_k": 1.7}, "thermodynamics": {"method": "Our harmonic sums over the same r²SCAN+rVV10 modes of our DFT code, at constant volume.", "known_error": "They weren't checked against measurements. They leave out anharmonicity, expansion, the glass transition and the configurational entropy.", "heat_capacity_j_per_g_k": {"100 K": 0.227, "150 K": 0.382, "200 K": 0.515, "250 K": 0.627, "300 K": 0.719, "400 K": 0.855, "500 K": 0.943, "600 K": 1.0}, "vibrational_entropy_at_300_k_j_per_k_and_mole_of_atoms": 13.3, "zero_point_energy_mev_per_atom": 98.7}, "vibrations": {"method": "Our sums over the same harmonic r²SCAN+rVV10 modes and Allen–Feldman diffusivities of our DFT code, with the cells pooled. A participation ratio is 1 where all atoms share a mode's energy equally.", "known_error": "They weren't checked against measurements. In four cells of various glasses, VASP's wavenumbers agreed within about 5 cm⁻¹ (root mean square). So small a cell describes the lowest band poorly, and overstates a localised mode's participation ratio.", "columns": ["per cent of the modes", "their mean diffusivity in mm²/s", "per cent of the conductivity at 300 K", "their mean participation ratio at Γ", "per cent of the infrared intensity at Γ, by the Born charges of every cell"], "by_wavenumber_per_cm": {"0 to 100": [3.2, 1.082, 10.8, 0.17, 0.6], "100 to 200": [11.7, 0.707, 24.9, 0.31, 2.4], "200 to 300": [13.5, 0.617, 23.3, 0.42, 3.1], "300 to 400": [13.3, 0.53, 17.7, 0.47, 4.6], "400 to 500": [12.0, 0.423, 11.1, 0.45, 7.9], "500 to 600": [8.5, 0.316, 5.0, 0.39, 7.0], "600 to 700": [6.7, 0.228, 2.3, 0.29, 5.8], "700 to 800": [7.2, 0.182, 1.6, 0.25, 11.5], "800 to 900": [7.5, 0.21, 1.5, 0.22, 21.6], "900 to 1000": [7.0, 0.206, 1.0, 0.18, 16.8], "1000 to 1100": [5.5, 0.241, 0.7, 0.14, 12.7], "1100 to 1200": [3.3, 0.204, 0.3, 0.09, 5.1], "1200 to 1300": [0.5, 0.086, 0.0, 0.03, 0.9]}}, "dielectric_response": {"method": "Perturbation theory in r²SCAN+rVV10 by our DFT code, on a shifted 2×2×2 mesh, with the ions' part from the harmonic modes at Γ. One soft mode can dominate that part in a cell, so these are medians over every cell.", "known_error": "These weren't themselves checked against measurements. In 356 oxide cells both constants were a median 2% above those of a method in VASP, whose static constant erred by about 25% against measured oxides. That one was 1.6 to 1.8 times too high for five of nine films with much La or Zr, and only 0.4 to 0.6 of the four highest measured constants, those of Nb₂O₅, SrTa₂O₆, LaLuO₃ and a bismuth borate.", "electronic_dielectric_constant": 3.43, "static_dielectric_constant": 9.7, "mean_born_charges_e": {"Ca": 2.42, "Mg": 2.09, "N": -2.3, "O": -1.97, "Si": 3.09}}, "run_times": ["r²SCAN+rVV10 relaxation, perturbation theory with a field and Allen–Feldman sums in our DFT code, 6 runs (100 to 102 atoms): 379 to 461 s each on 16 vCPUs (AMD EPYC)."]}